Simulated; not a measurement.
{"formula": "Ba3Sc2Bi4", "space_group": "C2/m", "property": "band gap", "method": {"name": "HSE06, without phonons or spin–orbit coupling, but for the values that name the coupling", "program": "dft", "known_error": "In our tests on 56 compounds of Tl, Pb or Bi, HSE06 without spin–orbit coupling missed the measured gap by 0.5 eV on average, and was usually too wide."}, "notes": ["HSE06's band edges were sought on its k-mesh, at points where the ground state's bands lie at or near their edges, and where its own levels pointed to a narrower gap. So a place that symmetry doesn't fix is usually taken from those bands, and is only rough.", "The change that spin–orbit coupling makes to the gap is from HSE06 made self-consistent with it.", "The gap with the coupling is the one to compare with measurement.", "In our tests on 16 gaps under 4 eV, HSE06 with the coupling was 0.2 eV narrower than measured on average, and it can be 1 eV narrower in an ionic crystal.", "Coordinates of k are in the reciprocal axes of the conventional cell.", "The remaining notes are on the crystal's structure and ground state.", "The ground state's two gaps alone don't show whether spin–orbit coupling has inverted the bands."], "caution": "Some of these results are doubtful; see the notes after them.", "values": {"band_gap_eV": 0.73, "gap_type": "indirect", "valence_top_at": "near k = (1, 0.29, 0)", "conduction_bottom_at": "zone-boundary point k = (0.5, 0.5, 0)", "least_direct_gap_eV": 0.9, "least_direct_gap_at": "near k = (1, 0.43, 0)", "band_gap_with_spin_orbit_eV": 0.42, "least_direct_gap_with_spin_orbit_eV": 0.78}, "structure": {"cell": {"a": 15.632, "b": 4.926, "c": 10.697, "beta": 122.13}, "sites": [["Ba", "2a", 0, 0, 0], ["Ba", "4i", 0.3682, 0, 0.2673], ["Sc", "4i", 0.3153, 0, 0.6431], ["Bi", "4i", 0.0971, 0, 0.407], ["Bi", "4i", 0.3191, 0, 0.9072]], "relaxed_in": "r²SCAN+rVV10", "starting_structure": "a calculated one from the Alexandria database"}, "ground_state": {"method": "r²SCAN+rVV10", "program": "dft", "energy_above_hull_meV_per_atom": 55, "band_gap_eV": 0.52, "band_gap_with_spin_orbit_eV": 0.24, "magnetic_order": "none"}, "notes_on_the_results": {"notes": ["In so narrow a gap the coupling may have inverted the bands, which this calculation doesn't check."]}, "run_times": {"this_property": ["HSE06 single point with band energies, 3 runs (9 atoms): from 16 s (16 k-points, bands at 7 k-points) to 29 s (54 k-points, bands at 8 k-points) on 16 vCPUs (AMD EPYC), summing to 65 s.", "HSE06+SOC single point with band energies, 3 runs (9 atoms, 30 k-points): from 54 s (bands at 3 k-points) to 95 s (bands at 15 k-points) on 32 vCPUs (AMD EPYC), summing to 4.0 min.", "Together these used 2.4 vCPU-hours."]}}